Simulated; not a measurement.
{"formula": "GaGeAsS", "space_group": "P3m1", "property": "Seebeck coefficient against doping and temperature", "of": {"carriers": "holes"}, "method": {"name": "Boltzmann equation at a constant relaxation time, on r²SCAN's bands with spin–orbit coupling and without rVV10", "program": "The DFT code and BoltzTraP2 26.3.1", "known_error": "In our only tests with gaps over 1 eV in r²SCAN, on three oxides and TiCoSb, whose gaps reach 2.2 eV, it fell short of all 14 measured coefficients, typically by a third."}, "notes": ["BoltzTraP2 interpolated the bands from 368 k-points that symmetry leaves distinct, and misses further points near the edges by about 1 meV.", "Each mass is that of one parabolic band with as many holes and the same conductivity or Seebeck coefficient.", "The values without an axis are for grains of all orientations side by side.", "While one sign of carrier conducts, the coefficient depends on how the relaxation time changes with energy, and not on its length. The second set of values has scattering in proportion to the density of states, which in doped crystals missed measurements by more, nearly always falling short, and sometimes had the wrong sign.", "The highest power factor is sought among the dopings of 10¹⁷ to 10²¹ per cm³ that give the coefficient the carriers' own sign, and leave the Fermi level within 0.5 eV of the gap.", "Doping only moves the Fermi level in the static crystal's bands, which is crude at 10²¹ per cm³. Phonon drag and polarons are left out, and whether the crystal can be so doped or so heated isn't calculated.", "The remaining notes are on the crystal's structure and ground state.", "The gap in r²SCAN+rVV10 is typically 20 to 30% too narrow, by our tests."], "caution": "Some of these results are doubtful; see the notes after them.", "structure": {"cell": {"a": 3.701, "c": 7.781}, "sites": [["Ga", "1a", 0, 0, 0], ["Ge", "1a", 0, 0, 0.3117], ["As", "1b", "1/3", "2/3", 0.4587], ["S", "1c", "2/3", "1/3", 0.8719]], "relaxed_in": "r²SCAN+rVV10", "starting_structure": "a calculated one from the Alexandria database"}, "values": {"net_doping_per_cm3": [1e+18, 1e+19, 1e+20, 1e+21], "seebeck_coefficient_microvolt_per_K": {"300 K": [455, 262, 95, 25], "600 K": [542, 345, 160, 48], "900 K": [578, 396, 206, 73]}, "seebeck_coefficient_with_scattering_by_density_of_states_microvolt_per_K": {"300 K": [405, 214, 69, -4], "600 K": [497, 301, 122, 4], "900 K": [540, 349, 160, 17]}, "seebeck_coefficient_by_axis_microvolt_per_K": {"a": {"300 K": [469, 276, 110, 42], "600 K": [566, 368, 182, 77], "900 K": [579, 428, 238, 110]}, "c": {"300 K": [452, 258, 91, 15], "600 K": [536, 339, 153, 32], "900 K": [578, 386, 195, 51]}}, "conductivity_over_relaxation_time_1e18_per_ohm_m_s": {"300 K": [0.071, 0.7, 6.5, 46], "600 K": [0.065, 0.64, 6.1, 45], "900 K": [0.061, 0.6, 5.8, 44]}, "conductivity_over_relaxation_time_by_axis_1e18_per_ohm_m_s": {"a": {"300 K": [0.018, 0.18, 2.0, 24], "600 K": [0.02, 0.2, 2.0, 24], "900 K": [0.021, 0.21, 2.1, 25]}, "c": {"300 K": [0.17, 1.7, 15, 89], "600 K": [0.15, 1.5, 14, 86], "900 K": [0.14, 1.4, 13, 82]}}, "undoped_seebeck_coefficient_microvolt_per_K": {"600 K": -170, "900 K": -124}, "undoped_seebeck_coefficient_with_scattering_by_density_of_states_microvolt_per_K": {"600 K": 233, "900 K": 248}, "undoped_seebeck_coefficient_by_axis_microvolt_per_K": {"a": {"600 K": -779, "900 K": -542}, "c": {"600 K": 408, "900 K": 292}}, "undoped_conductivity_over_relaxation_time_1e18_per_ohm_m_s": {"600 K": 0.00015, "900 K": 0.011}, "undoped_conductivity_over_relaxation_time_by_axis_1e18_per_ohm_m_s": {"a": {"600 K": 0.00011, "900 K": 0.0085}, "c": {"600 K": 0.00023, "900 K": 0.017}}, "undoped_carriers_of_each_sign_per_cm3": {"600 K": 1000000000000000.0, "900 K": 8.6e+16}, "fermi_level_below_the_valence_band_top_eV": {"300 K": [-0.08, -0.01, 0.09, 0.43], "600 K": [-0.2, -0.08, 0.07, 0.42], "900 K": [-0.35, -0.17, 0.03, 0.4]}, "conductivity_mass_in_electron_masses": {"300 K": [0.4, 0.4, 0.44, 0.62], "600 K": [0.44, 0.44, 0.46, 0.63], "900 K": [0.47, 0.47, 0.49, 0.64]}, "seebeck_mass_in_electron_masses": {"300 K": [0.74, 0.75, 0.73, 0.82], "600 K": [0.73, 0.73, 0.72, 0.81], "900 K": [0.73, 0.73, 0.72, 0.84]}, "highest_power_factor_over_relaxation_time_1e10_W_per_m_K2_s": {"300 K": 6.5, "600 K": 16, "900 K": 26}, "doping_at_that_power_factor_per_cm3": {"300 K": 5e+19, "600 K": 1e+20, "900 K": 2e+20}, "seebeck_coefficient_at_that_power_factor_microvolt_per_K": {"300 K": 144, "600 K": 151, "900 K": 147}, "gap_of_these_bands_eV": 1.15}, "ground_state": {"method": "r²SCAN+rVV10", "program": "dft", "energy_above_hull_meV_per_atom": 42, "magnetic_order": "none"}, "notes_on_the_results": {"notes": ["The undoped crystal's own electrons and holes change the coefficient by 10 μV/K or more up to 10¹⁸ per cm³ at 900 K, and the second set's often at heavier doping and lower temperature too. Those values hang on the gap, and on giving electrons and holes the same relaxation time. r²SCAN usually makes a gap too narrow. HSE06 gives these bands a gap of 1.50 eV.", "The bands have a gap of 1.15 eV, against a gap of 1.18 eV without spin–orbit coupling.", "Within 0.3 eV of their top, the valence bands have maxima at a point near k = (0.03, 0.01, 0.5) (one valley, in one spin–orbit branch). Here k is in the reciprocal axes of the conventional cell. Valleys with a barrier of under 15 meV between them count as one. Where the coupling parts the spins, a valley that is named for a point may lie beside it.", "The undoped values hang on the gap, and the coefficient above all on the assumption that electrons and holes have the same relaxation time. At 600 and 900 K the two sets disagree even in its sign, so the bands alone don't settle it. At 600 and 900 K they hold only for a perfect crystal, since a real one's defects can outnumber so few carriers. At 600 K the coefficient can be tens of μV/K off, since the sums count no state over 18 kT from the Fermi level. At 300 K the gap is too wide for the sums to give them."]}, "run_times": {"this_property": ["r²SCAN single point, 2 runs (4 atoms): 5 s (108 k-points) and 8 s (500 k-points) on 4 vCPUs (AMD EPYC).", "r²SCAN single point with band energies, 3 runs (4 atoms, 108 k-points): from 6 s (bands at 8 k-points) to 8 s (bands at 15 k-points) on 4 vCPUs (AMD EPYC), summing to 22 s.", "r²SCAN+SOC single point with band energies (4 atoms, 108 k-points, bands at 58 k-points): 14 s on 4 vCPUs (AMD EPYC).", "r²SCAN+SOC single point with band energies, 2 runs (4 atoms, 108 k-points): 11 s (bands at 171 k-points) and 14 s (bands at 175 k-points) on 16 vCPUs.", "BoltzTraP2, band interpolation and Boltzmann transport (4 atoms, 12 bands, 368 irreducible k-points): 9 s on 4 vCPUs (AMD EPYC).", "BoltzTraP2, band interpolation and search for valleys (4 atoms, 12 bands, 368 irreducible k-points): 5 s on 4 vCPUs (AMD EPYC).", "Together these used 11 vCPU-minutes."]}}